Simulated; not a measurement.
{"formula": "Zn2TiO4", "space_group": "P4_322", "property": "point defect", "of": {"defect": "O vacancy", "site": ["O", "8d", 0.0244, 0.2646, 0.2503]}, "method": {"name": "DD-RSH-CAM supercell at one k-point, with the atoms held where r²SCAN left them after a search in PBEsol, and corrected for its size", "program": "VASP 6.6.1, with our DFT code for the band gap and the permittivities, and pydefect 0.10.1 for the correction", "known_error": "Seven anion vacancies' levels were 0.2 eV from measured ones on average."}, "notes": ["VASP then ran DD-RSH-CAM on three of the defect's structures and on the perfect cell, with the atoms held. Those are the states that were stable in r²SCAN or might become so, and the hybrid hasn't tested any other charge. The valence-band top is the perfect cell's highest level, moved by r²SCAN's step from its k-point to the true top, and the gap of 5.6 eV is DD-RSH-CAM's by our DFT code. DD-RSH-CAM's share of exact exchange falls from 100% at short range to 21% at long range, which is the inverse of the crystal's electronic permittivity, and is half way between at 0.3 Å. Where a band edge is made of d levels whose shell isn't full, DD-RSH-CAM's gap can be far too wide: by 1 to 3 eV in the monoxides from MnO to NiO (Liu et al., 2020, J. Phys.: Condens. Matter 32, 015502). In our tests it is 0.7 eV too wide in TiO₂, whose shell is empty, and in LiCoO₂, whose cobalt has no moment, it is 6.5 eV where HSE06 gives 4.2.", "The remaining notes are on the crystal's structure and ground state.", "The gap in r²SCAN is typically 20 to 30% too narrow, by our tests."], "caution": "Some of these results are doubtful; see the notes after them.", "structure": {"cell": {"a": 5.999, "c": 8.38}, "sites": [["Zn", "4a", 0, 0.2432, 0], ["Zn", "4c", 0.2534, 0.2534, 0.625], ["Ti", "4b", 0.5, 0.2376, 0], ["O", "8d", 0.0244, 0.2646, 0.2503], ["O", "8d", 0.265, 0.4844, 0.0168]], "relaxed_in": "r²SCAN", "starting_structure": "a measured one from the Crystallography Open Database"}, "values": {"host_band_gap_eV": 5.62, "stable_charges": [2, 0], "further_charges_may_be_stable": true, "transition_levels": [{"charges": "+2/0", "above_valence_band_eV": 3.87, "below_conduction_band_eV": 1.75}]}, "ground_state": {"method": "r²SCAN", "program": "our DFT code", "energy_above_hull_meV_per_atom": 13, "magnetic_order": "none"}, "notes_on_the_results": {"notes": ["Charges from +2 to 0 were calculated, in a supercell of 112 atoms whose images lie 11.9 Å apart. There, at one mean-value k-point, away from Γ, VASP relaxed seven defect structures with PBEsol, and then, with r²SCAN, the best at each charge that the defect held. A relaxation stops, often at its first step in the second functional, once it is predicted to gain under 4 meV more in the first or 8 meV in the second, and that gain is counted. One that runs out of steps may have up to 50 meV left. The size correction (after Kumagai and Oba) uses a static permittivity of 20 to 27 by axis. Of two sites it is on the one that is lowest at a charge of +2, by 0.23 eV in PBEsol. Its other charges were started only there, and on another site its levels may differ.", "As the Fermi level rises through the gap, the defect's charge goes from +2 to 0. (+2/0) lies 3.87 eV above the valence-band top and 1.75 eV below the conduction-band bottom. It takes more than one electron at once (negative U), and there the charge +1 lies 0.21 eV higher. No negative state was found to be stable in the gap.", "Counting from the valence-band top, the study from r²SCAN's energies, in HSE06's gap of 4.2 eV, has (+2/0) at 2.80 eV. That puts (+2/0) 1.36 eV below HSE06's conduction-band bottom.", "At a charge of +2, its nearest Ti (at first 1.91 Å away) moves about 0.35 Å outwards, and its 3 nearest Zn (at first 1.97 to 2.11 Å away) move by 0.2 to 0.6 Å outwards. At a charge of 0, its nearest Ti (at first 1.91 Å away) moves about 0.3 Å outwards, and its 3 nearest Zn (at first 1.97 to 2.11 Å away) move by 0.2 to 0.6 Å inwards.", "At a charge of +2, DD-RSH-CAM leaves a force of 1.0 eV/Å, net of any in the perfect cell, on an atom, so that state might gain up to some tenths of an eV by relaxing.", "No run was made at a negative charge, since the search stops where PBEsol shows no level of the defect's own for more electrons, so such a state isn't ruled out."]}, "run_times": {"this_property": ["Our DFT code, r²SCAN DFPT permittivity and Born charges with their ground state (28 atoms, 64 k-points, further k-points of its own for the field's response): 19 s on 16 vCPUs (AMD EPYC).", "Our DFT code, RPA@r²SCAN dielectric matrix at one q-point with its ground state (28 atoms, 2 k-points, 1,258 empty bands, 150 eV screening cutoff): 36 s on 16 vCPUs (AMD EPYC).", "Our DFT code, DD-RSH-CAM single point (28 atoms, 32 k-points): 91 s on 16 vCPUs (AMD EPYC).", "Our DFT code, DD-RSH-CAM's screened stand-in single point with band energies (28 atoms, 32 k-points, bands at 3 k-points): 2.5 min on 16 vCPUs (AMD EPYC).", "Our DFT code, r²SCAN single point (28 atoms, 36 k-points): 11 s on 4 vCPUs (AMD EPYC 9R45).", "Our DFT code, HSE06 single point with band energies (28 atoms, 32 k-points, bands at 3 k-points): 2.1 min on 16 vCPUs (AMD EPYC).", "Our DFT code, r²SCAN single point with band energies (28 atoms, 64 k-points, bands at 4 k-points): 30 s on 4 vCPUs (AMD EPYC).", "Our DFT code, r²SCAN DFPT Γ-point phonons, permittivity and Born charges with their ground state (28 atoms, 64 k-points, further k-points of its own for the field's response): 11 min on 4 vCPUs (Intel Xeon Platinum 8259CL).", "pydefect, finite-size charge corrections, 9 runs: 2 to 3 s each on 4 vCPUs, summing to 21 s.", "Its runs, timed or not, include those on the perfect crystal, and the semilocal search for the defect's structures."]}}